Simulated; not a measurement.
{"formula": "Tm2ZnS4", "space_group": "Pnma", "property": "an insulator's quasiparticle gap, as photoemission measures it", "method": {"name": "a repeat of G₀W₀, starting from the crystal as relaxed in r²SCAN", "program": "Our DFT code for the ground state", "settings": {"start": "r²SCAN"}, "as_run": ["VASP couldn't repeat G₀W₀ from r²SCAN. VASP has no PAW file for GW of Tm."], "the_first_calculation_in_general": "One step of many-body perturbation theory corrects a starting functional's band edges for screened exchange and correlation. Excitons, phonons and spin–orbit coupling, which usually lower absorption edges, are left out. Started from r²SCAN it averaged 0.1 eV above 24 simple solids' measured gaps, and started from HSE06 0.3, scattering by 0.2. From r²SCAN, shallow filled d levels left gaps too narrow, by 1.4 eV in CuCl and 0.5 in ZnO, probably partly because our basis is incomplete. Our DFT code calculates the quasiparticle levels. Our own scripts extrapolate them in plane waves and k-points, interpolate the corrections onto the crystal's denser bands, and for heavy atoms may estimate spin–orbit coupling from its effect in r²SCAN.", "caveats": ["Our PAW files hold the 4f electrons of Tm in the core, as those of a trivalent ion, so its 4f moments and levels are left out unless a method treats that shell by name."]}, "values": {}, "structure": {"cell": {"a": 13.311, "b": 7.748, "c": 6.253}, "sites": [["Tm", "4a", 0, 0, 0], ["Tm", "4c", 0.2345, 0.25, 0.4962], ["Zn", "4c", 0.4084, 0.25, 0.912], ["S", "4c", 0.0707, 0.25, 0.7442], ["S", "4c", 0.4099, 0.25, 0.2761], ["S", "8d", 0.1681, 0.5121, 0.2436]], "relaxed_in": "r²SCAN", "starting_structure": "a measured one from the Crystallography Open Database"}, "notes_on_the_results": {"notes": ["VASP couldn't repeat G₀W₀ from r²SCAN. VASP has no PAW file for GW of Tm."]}}